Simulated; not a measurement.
{"property": "XPS core-level shifts at a defect", "host": "hexagonal La₂O₃", "formula": "La2O3", "space_group": "P-3m1", "defect": "Hf on a site of La next to a vacancy of O", "symbol": "Hf_La–v_O(+3)", "charge": 3, "series": ["Core-level shifts of Hf in hexagonal La₂O₃", "Core-level shifts of the host's atoms around a guest on a site of La next to a vacancy of O in hexagonal La₂O₃"], "method": "Every value is calculated by DFT, and not measured, in the plane-wave PAW program VASP 6.6.1. The cell has 120 sites, on a lattice from r²SCAN in our DFT code, with one mean-value k-point, a cutoff of 410 eV and the PAW files Hf_sv_GW, La and O. The start is the lowest state of this charge in an earlier search of many sites, shapes and spins, in r²SCAN and HSE06. Its relaxation is in the meta-GGA r²SCAN, as a closed shell. That state's bonds, charges and core levels are used to choose at most three atoms, within 5.5 Å of the defect. On that structure, r²SCAN, the screened hybrid HSE06 and the GGA PBEsol give each one's binding energy as the difference of two total energies (ΔSCF), without and with a whole core hole. Its electron leaves the cell, the valence electrons relax, and the atoms and the other core electrons are held. The hole has no spin, and there is no spin–orbit coupling. Such an energy holds a constant of the PAW file, so only its shift is given, from a reference in the same supercell. Our own code aligns each cell with the perfect one by its far atoms' core levels, and takes out the potential of a charged defect's images, as Kumagai and Oba's point charges (Phys. Rev. B 89, 195205) in the crystal's calculated static permittivity. Bader charges are from critic2, with the smooth valence density summed in the whole density's basins, so they can differ from all-electron ones. The warm-ups start from neutral atoms' density, which in a charged cell draws a harmless warning from VASP's mixer (BRMIX).", "definitions": "A positive shift is to a higher binding energy. It's that between two peaks of one sample, with one Fermi level, in the limit of few defects. A defect that moves the Fermi level also moves all the peaks together, which isn't counted. A charged defect's own potential is counted, with no screening by free carriers or by a nearby defect of the other sign. The initial-state part is from the Kohn–Sham core level in the ground state, and the screening part is the rest, which is negative where the electrons screen the hole better than at the reference. The final state is the one that an SCF with a closed shell reached, and there are no satellites, widths or intensities. Few atoms lie beside a dilute defect, so a shift doesn't show that its peak could be seen. A small v is a vacancy.", "lab_check": "This method missed its lab check, whose mark was a mean miss of 25%. On 36 shifts of a host's atom with one or two known bonds changed, r²SCAN's mean miss was 0.63 eV, or 56% of the measured shifts' mean size (59% in HSE06 and 52% in PBEsol). Of the 34 that were measured at 0.3 eV or more, it gave 33 the right sign and 1 almost no shift, but it gave the smaller shift of Si–H in silicon the wrong sign. All are lines of O, C, Si, Ge or As, so no metal's line was checked, and none was measured at a lone defect in a bulk crystal. They are of the same bond at a surface, at an interface or in a film, where its strain, screening and charge differ. Our shift was too large in 13 of the 14 where our defect was charged (mostly O–H), and too small in 15 of the 22 where it was neutral. On 6 shifts between two forms of a guest, mostly in heavily doped or implanted samples, r²SCAN's mean miss was 2.55 eV (89%), with every sign right. Most of that miss is from two shifts in SiO₂ between forms of opposite charge, which it made about 2.5 times too large.", "known_error": "In our tests in r²SCAN, a cell about twice as large moved 35 shifts at 16 charged defects by a mean 0.02 eV (1.5% of their mean size) and at most 0.08, and 12 shifts at 6 neutral ones by a mean 0.04 eV (6%) and at most 0.15, at a deep defect in silicon. A cutoff of 600 eV with harder PAW files for the light elements moved 20 shifts by a mean 0.01 eV (0.7%). Like atoms' core levels in the perfect cells differ by up to 0.04 eV, and mostly by under 0.01, so a shift of under 0.1 eV means little. Searching 61 defects again, with three times the random moves, found a lower state at 7 of their 183 stable charges (4%).", "notes": ["In our tests on a few gas molecules, this PAW file for Hf, with its frozen core, made Hf 4f shifts from the HfO₂ molecule's line about 0.3 eV (19%) larger than all-electron ΔSCF's in PySCF."], "lines": [{"line": "Hf 4f", "atom": "Hf1", "which": "the defect's own Hf", "neighbours_in_r²SCAN": "6 O at 2.12 to 2.16 Å", "Bader_charge_in_r²SCAN_e": 2.59, "against": "the line of Hf_La(+1) in the same crystal", "shift_eV": {"r²SCAN": 0.07, "HSE06": 0.07, "PBEsol": 0.06}, "agreement_between_methods": "The three methods agree that it's within 0.1 eV of zero. They span 0.01 eV.", "parts_in_r²SCAN_eV": {"initial_state": 0.06, "screening": 0.01}, "alignment_and_images_included_in_r²SCAN_eV": 0.17, "reference_sites_in_r²SCAN": [{"neighbours": "6 O at 2.11 to 2.17 Å", "Bader_charge_e": 2.59}]}, {"line": "O 1s", "atom": "O5", "which": "the O whose bonds the defect changes most, or one of several such, which is on or near a site of its own, 2.2 Å from the nearest part of the defect", "neighbours_in_r²SCAN": "1 Hf at 2.15 Å and 4 La at 2.64 to 2.83 Å", "Bader_charge_in_r²SCAN_e": -1.41, "against": "the line of O on the same kind of site in the perfect crystal", "shift_eV": {"r²SCAN": 0.69, "HSE06": 0.7, "PBEsol": 0.64}, "shift_from_the_mean_line_of_all_its_sites_eV": {"r²SCAN": 0.43, "HSE06": 0.43, "PBEsol": 0.38}, "agreement_between_methods": "The three methods agree on the sign. They span 0.06 eV, or 9% of their mean size.", "parts_in_r²SCAN_eV": {"initial_state": 0.54, "screening": 0.15}, "alignment_and_images_included_in_r²SCAN_eV": 0.19, "reference_sites_in_r²SCAN": [{"is_this_atom's": true, "share": 0.33, "neighbours": "6 La at 2.73 Å", "Bader_charge_e": -1.44, "shift_from_the_mean_eV": -0.26}, {"share": 0.67, "neighbours": "4 La at 2.37 to 2.45 Å", "Bader_charge_e": -1.36, "shift_from_the_mean_eV": 0.13}]}], "structure_in_r²SCAN": {"shape": "One Hf lies on a 7-fold site of La, with 6 O at 2.12 to 2.16 Å. A 4-fold site of O is empty, 2.63 Å from the Hf. The empty site of O is of kind 2 of 2, which has 4 La at 2.37 to 2.45 Å in the perfect crystal.", "largest_force_eV_per_Å": 0.03, "nearest_and_most_shifted_atoms": {"columns": "atom, x, y and z (Å from the defect's middle), Bader charge (e), and initial-state shift (eV; Hf 4f, La 3d and O 1s) from its own site in the perfect crystal, or for one of the defect's own atoms from its reference", "rows": ["Hf1 0.000 0.000 -1.316 +2.59 +0.06", "O2 1.586 -0.919 -0.253 -1.38 +0.44", "O3 -1.586 -0.918 -0.252 -1.38 +0.44", "O4 0.000 1.828 -0.242 -1.38 +0.46", "O5 0.000 -1.797 -2.501 -1.41 +0.54", "O6 -1.563 0.913 -2.488 -1.41 +0.53", "O7 1.564 0.913 -2.488 -1.41 +0.53", "La8 0.000 2.322 2.115 +2.08 +0.27", "La9 -2.043 -1.174 2.104 +2.08 +0.23", "La10 2.043 -1.174 2.104 +2.08 +0.23", "O11 0.000 -2.048 3.300 -1.43 +0.42", "O12 -1.788 1.009 3.333 -1.43 +0.40", "O13 1.788 1.008 3.333 -1.43 +0.40", "La14 -1.917 -1.087 -4.177 +2.11 +0.07", "La15 1.918 -1.088 -4.177 +2.11 +0.07", "La16 0.000 2.244 -4.174 +2.11 +0.07", "La17 -1.874 3.320 -1.076 +2.10 +0.49", "La18 1.875 3.321 -1.076 +2.10 +0.49", "La19 -1.946 -3.286 -1.084 +2.10 +0.49", "La20 1.947 -3.287 -1.084 +2.10 +0.49", "La21 0.000 -4.503 1.956 +2.10 +0.48"]}, "references": {"Hf_La(+1)": "One O lies between the sites, with 4 La at 2.30 to 2.57 Å and 3 O at 2.85 to 2.87 Å. One Hf lies on a 7-fold site of La, with 6 O at 2.11 to 2.17 Å. A 4-fold site of O is empty, 1.06 Å from the O and 2.64 Å from the Hf. Those two atoms are 3.70 Å apart. The empty site of O is of kind 2 of 2, which has 4 La at 2.37 to 2.45 Å in the perfect crystal."}, "primitive_cell_Å": ["3.9352 0.0000 0.0000", "-1.9676 3.4080 0.0000", "0.0000 0.0000 6.1270"], "supercell_matrix": [[2, 4, 0], [2, -2, 0], [-1, -2, -2]], "nearest_image_Å": 13.6}, "run_times": ["r²SCAN relaxation in VASP, with core levels and a triplet's single point, 2 runs (119 to 120 atoms): 2,602 to 3,326 s each on 16 vCPUs (AMD EPYC).", "r²SCAN relaxation of the perfect cell in VASP, with core levels (120 atoms): 1,021 s on 16 vCPUs (AMD EPYC).", "r²SCAN single point in VASP, and its Bader charges in critic2, 3 runs (119 to 120 atoms): 481 to 890 s each on 16 vCPUs (AMD EPYC).", "r²SCAN single points without a core hole and with each, in VASP, from a semilocal warm-up, 3 runs (119 to 120 atoms): 1,799 to 3,995 s each on 16 vCPUs (AMD EPYC, Intel Xeon).", "HSE06 single point without a core hole, in VASP, from a semilocal warm-up, 3 runs (119 to 120 atoms): 1,581 to 1,819 s each on 16 vCPUs (Intel Xeon).", "HSE06 single point with a core hole, in VASP, from a semilocal warm-up, 5 runs (119 to 120 atoms): 1,027 to 2,354 s each on 16 vCPUs (AMD EPYC, Intel Xeon).", "PBEsol single points without a core hole and with each, in VASP, from a semilocal warm-up, 3 runs (119 to 120 atoms): 527 to 1,007 s each on 16 vCPUs (AMD EPYC, Intel Xeon).", "PBEsol single point without a core hole, in VASP, from a semilocal warm-up (120 atoms): 292 s on 16 vCPUs (AMD EPYC)."]}